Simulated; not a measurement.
{"formula": "RhIrO4", "space_group": "Cmmm", "property": "altermagnetism and spin splitting", "method": {"name": "r²SCAN", "program": "dft", "known_error": "Its classing of a given order agreed with a second analysis for all 137 antiferromagnets in our tests, so it is as sure as the calculated order and structure."}, "notes": ["These values belong to the calculated collinear order, which may well not be the real one, and another order would have others.", "The values leave out spin–orbit coupling.", "The remaining notes are on the crystal's structure and ground state.", "Without a U, r²SCAN can turn an insulating oxide or halide with moments into a metal.", "r²SCAN can give a metal moments that are too large, or that the real one lacks, and can choose the wrong order."], "caution": "The crystal's structure or ground state is in some doubt; see the notes after the results.", "structure": {"cell": {"a": 6.323, "b": 6.377, "c": 3.127}, "sites": [["Rh", "2a", 0, 0, 0], ["Ir", "2c", 0.5, 0, 0.5], ["O", "4h", 0.1956, 0, 0.5], ["O", "4i", 0, 0.31, 0]], "relaxed_in": "r²SCAN", "starting_structure": "a calculated one from the Open Quantum Materials Database"}, "values": {"is_altermagnet": false, "largest_spin_moment_within_a_sphere_μB": 0.19}, "ground_state": {"method": "r²SCAN", "program": "dft", "energy_above_hull_meV_per_atom": 0, "magnetic_order": "antiferromagnetic", "kind_of_order_is_decided_in_this_method": false}, "notes_on_the_results": {"notes": ["In the calculated order, spins are parallel out to 3.13 Å, and opposed in half of the Ir–Ir pairs at 4.49 Å and in half at 5.47 Å. The real crystal's pattern can be another.", "It isn't an altermagnet, since a translation takes one spin's atoms to the other's, which makes the two spins' bands the same at every k-point. None of the orders that were searched is one.", "The remaining notes are on the crystal's structure and ground state.", "The crystal's relaxation began in space group P2/m with 6 atoms in the primitive cell, and ended within 0.03 Å of the higher symmetry of space group Cmmm.", "The magnetic order is undecided, since the lowest states are too close to rank with confidence.", "Spin–orbit coupling takes the ground state's largest spin moment from 0.21 to 0.12 μB."]}}